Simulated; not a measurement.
{"formula": "Fe2Pd4Pt", "space_group": "Immm", "property": "magnetic ground state among collinear orders", "method": {"name": "r²SCAN", "program": "dft", "known_error": "On metals of V to Ni other than oxides and halides in our tests, it told rightly whether a magnet has a net moment or is an antiferromagnet in 82 of 96, made strong magnets' net moments 14% too large on average, and gave moments to 13 of 22 that have no magnetic order. Its competing phases and elements may have used any of our builds. Put on one zero, their energies agreed within 0.13 meV per atom in nine of ten, but about one magnetic run in fifty ended in another state."}, "notes": ["The moments are spins alone, and a site's is that within a sphere whose radius is about 0.4 of its atom's shortest bond.", "A label such as Pd1 counts that element's sites, in the structure's order.", "The values with spin–orbit coupling rest on a further run, with no atom moved and the spins started along c. All the others leave it out.", "r²SCAN puts the magnetic metals Cr, Fe and Co too low in energy beside many of their compounds, so one that has been made can seem unstable, most of all where that element is among its competing phases.", "Plain r²SCAN's moments in the antiferromagnetic metals that we tested were about right where the measured ones are large, but 1 to 2 μB too high where those are about 2 μB or less. Plain r²SCAN also gives moments, small or large, to many metals that have no magnetic order."], "caution": "Some of these results are doubtful; see the notes after them.", "structure": {"cell": {"a": 2.734, "b": 4.482, "c": 16.709}, "sites": [["Fe", "4i", 0, 0, 0.136], ["Pd", "4i", 0, 0, 0.4135], ["Pd", "4j", 0.5, 0, 0.2705], ["Pt", "2b", 0, 0.5, 0.5]], "relaxed_in": "r²SCAN", "starting_structure": "a calculated one from the Alexandria database"}, "values": {"magnetic_order": "antiferromagnetic", "kind_of_order_is_decided_in_this_method": true, "net_moment_μB_per_formula_unit": 0.0, "site_moments_μB": {"Fe": [3.41, -3.41], "Pd1": [0.21, -0.21], "Pd2": [0.31, -0.31]}, "with_spin_orbit": {"sizes_of_spin_moments_μB": {"Fe": 3.4, "Pd": {"from": 0.2, "to": 0.31}}}, "without_it_on_the_same_k_points": {"sizes_of_spin_moments_μB": {"Fe": 3.41, "Pd": {"from": 0.21, "to": 0.32}}}, "list_of_orders": [{"order": "the ground state's order (spins opposed in none of the Fe–Fe pairs at 2.75 Å, 1/3 at 4.50 Å and none at 4.63 Å)", "energy_meV_per_magnetic_atom": -28}, {"order": "parallel spins", "energy_meV_per_magnetic_atom": 0}, {"order": "spins opposed in none of the Fe–Fe pairs at 2.75 Å, none at 4.50 Å and all at 4.63 Å", "energy_meV_per_magnetic_atom": 45}, {"order": "spins opposed in none of the Fe–Fe pairs at 2.75 Å, 1/3 at 4.50 Å and all at 4.63 Å", "energy_meV_per_magnetic_atom": 49}, {"order": "spins opposed in all of the Fe–Fe pairs at 2.75 Å, none at 4.50 Å and half at 4.63 Å", "energy_meV_per_magnetic_atom": 108}]}, "ground_state": {"method": "r²SCAN", "program": "dft", "energy_above_hull_meV_per_atom": 108}, "notes_on_the_results": {"notes": ["By their coarse meshes of k-points, the list's energies can be several meV off.", "Spins are parallel out to 4.48 Å, and opposed in all of the Fe–Fe pairs at 4.55 Å and in none at 4.63 Å. The spins form (001) layers 3.8 to 4.5 Å apart, two up and two down.", "This is the lowest state found from 13 collinear starts. The list's distances and energies, per Fe, are from rougher runs with fewer k-points, on the structure relaxed from parallel spins. With the two compared states relaxed and with the full k-points, this state lies 25 meV per Fe below parallel spins. The list leaves out further states, from +53 up."]}}